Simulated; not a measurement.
{"material": "amorphous SiO₂/largely crystalline HfO₂ with an oxide layer of 75% Ta and 25% Pr", "family": "dipole layers between amorphous silica and largely crystalline hafnia", "design": {"dopant": "Pr", "codopant": "Ta", "share": 75}, "added_cations_1e14_per_cm2": {"Pr": 1.81, "Ta": 5.44}, "method": "Learned potentials made this structure. NEP89 quenched the two films, and PET-MAD relaxed them, and then, with every mass set to 25 u, melted the middle of the stack at 5000 K, held it at 3200 K for 4.5 ps, cooled it to 1400 K in 9 ps and then to 100 K, and relaxed it. r²SCAN in our DFT code at 500 eV (PAW, Γ point, dipole correction) then relaxed it for up to 12 steps, towards 0.12 eV/Å. Atoms tagged 0 stayed where the potentials put them, and those tagged 2 moved as one body. The undoped stacks' and crystalline oxides' values were calculated beforehand in our DFT code, with the same PAW files. A threshold shift is the vacuum step of a blank, which is the same stack with a layer of HfO₂, less this stack's. The learned potential is poor for open 4f shells, so it melted La in place of Pr, and only the DFT relaxation tells the two apart. There Pr is trivalent, with its 4f electrons held in the core, so their levels are left out of the gap.", "check_against_measurements": "This method missed its check: for six elements, differences between mean shifts were 0.32 V off, where 0.25 was allowed and predicting no change gives 0.44. That supports a large change's direction, and not its size. The other quantities are unchecked. No measured shift was compared for Pr.", "limits": "There is no silicon channel, gate metal or fixed charge, and the layer was put at the interface by hand. The potentials have no explicit long-range electrostatics. PET-MAD's energies favour large dipoles more than r²SCAN's do, so it probably exaggerates differences between layers. The slab's free faces can set its gap. The melt's height is fixed by an assumed volume for each oxide, which the added thickness mostly repeats.", "note": "This is one small glass. Its step scatters from glass to glass by 0.6 to 1.2 V, depending on the layer, so only the mean of many is a prediction. A state's shares are as our DFT code divides it among the atoms, and another division would give other shares.", "caution": "Some of these results are doubtful; see the notes after them.", "zero_of_the_shifts": "The blank only adds HfO₂ to HfO₂, which should shift nothing, yet its vacuum step lies 0.26 ± 0.05 V from that of the stack with no layer, for an unknown cause. So the zero of these shifts is unsure by about that much, and those from the blank were mostly more negative than the measured ones. This layer's mean shift is negative from the blank and positive from the stack with no layer, so the calculation doesn't show which way it moves a threshold.", "threshold_shift_of_all_cells_V": {"mean": -0.26, "standard_error": 0.074, "cells": 127, "mean_from_the_stack_with_no_layer": 0.009}, "r2SCAN": {"vacuum_step_hafnia_less_silica_eV": -1.623, "slab_gap_eV": 3.806, "highest_filled_state_shares": {"Si": 0.03, "O": 0.95, "Hf": 0.0, "Ta": 0.01, "Pr": 0.01}, "lowest_empty_state_shares": {"Si": 0.01, "O": 0.33, "Hf": 0.03, "Ta": 0.62, "Pr": 0.01}, "threshold_shift_V": 0.097, "largest_force_left_eV_per_angstrom": 0.421, "dopants": {"Pr": {"effective_coordination_number": 4.57, "oxygen_bond_angstrom": 2.338, "share_of_its_oxygens_on_Si": 0.4, "share_of_its_oxygens_on_Hf": 0.3}, "Ta": {"effective_coordination_number": 4.61, "oxygen_bond_angstrom": 1.93, "share_of_its_oxygens_on_Si": 0.28, "share_of_its_oxygens_on_Hf": 0.44}}, "Si_O_Si_bridges": 44, "oxygens_on_one_Si": 9, "O_O_bonds": 0}, "structure_from_the_learned_potentials": {"cell_angstrom": [10.5, 10.5, 30.0], "elements": "Si Si O O Si O Si O Si Si O O O O O O Si O O Si O O Si O O O O O Si O O O O Si O O Si Si O O Si O Si Si O O Si Si O O O O O O Si O O O O O O O Si O O Si O Si Si O O Si O O O Hf Hf O Hf Hf O Hf Hf O O O O O O Hf O O O O O O O O O Hf Hf O O O Hf Hf O O O Hf O O O O Hf O Hf O O Hf Hf O Hf Hf Hf Hf O O O O O Hf O Hf O O O O O Hf O O O Hf Ta Ta O Ta O O O Ta Pr Pr Ta O O O O O O O O O O Ta O O O O", "tags": "10101111000111100010000110110000000110011110001110101001110001100001000111221222111212212211122122212112111212222121112212112121112222112121112211111111111111111111111111", "positions_angstrom": [[10.072, 4.094, 11.708], [3.743, 7.962, 6.287], [9.698, 9.255, 10.732], [6.683, 7.696, 8.182], [8.155, 6.213, 11.236], [1.214, 7.771, 9.652], [5.702, 9.884, 12.252], [2.712, 5.606, 9.347], [7.82, 4.75, 7.34], [2.595, 2.684, 7.617], [5.491, 1.182, 6.454], [2.446, 1.997, 12.35], [5.702, 5.599, 12.95], [4.529, 0.383, 12.832], [5.613, 9.863, 10.616], [7.615, 5.301, 8.859], [2.109, 6.927, 8.597], [10.08, 1.79, 8.453], [6.647, 6.581, 10.649], [6.416, 6.373, 9.067], [4.412, 10.348, 8.416], [3.906, 3.559, 7.936], [4.159, 0.345, 6.879], [7.126, 10.449, 12.641], [5.502, 8.324, 12.768], [9.396, 4.462, 7.177], [4.699, 3.151, 12.734], [4.319, 1.595, 10.566], [6.806, 7.455, 6.571], [1.114, 6.364, 7.465], [6.284, 1.548, 8.95], [2.072, 2.208, 9.053], [2.573, 7.153, 5.435], [4.028, 4.717, 9.057], [5.128, 5.672, 8.404], [0.15, 3.684, 10.242], [10.086, 8.106, 9.729], [6.64, 1.864, 7.385], [7.368, 5.939, 6.315], [3.302, 5.49, 12.161], [0.887, 1.577, 12.592], [8.543, 4.685, 11.627], [1.537, 9.306, 14.072], [9.496, 8.738, 6.643], [3.752, 9.564, 5.987], [1.523, 3.654, 6.943], [4.006, 1.767, 12.144], [0.564, 2.176, 9.694], [4.76, 4.358, 10.481], [0.493, 5.216, 5.247], [7.915, 7.063, 12.656], [6.892, 3.44, 7.108], [0.442, 5.355, 12.394], [9.544, 8.254, 8.204], [1.056, 6.641, 5.873], [9.38, 6.76, 10.374], [0.718, 10.406, 13.119], [0.533, 1.194, 10.968], [3.296, 7.754, 7.852], [2.926, 1.389, 6.726], [8.011, 1.134, 6.987], [10.204, 2.788, 12.636], [4.702, 4.629, 12.08], [10.473, 7.84, 5.69], [5.292, 7.533, 5.955], [9.605, 1.288, 6.959], [10.063, 10.273, 6.577], [5.175, 0.58, 9.643], [0.107, 3.94, 6.239], [7.954, 8.522, 6.1], [10.096, 2.412, 5.851], [6.366, 7.059, 13.302], [3.234, 2.353, 20.858], [0.466, 0.655, 19.211], [1.881, 4.031, 22.936], [8.601, 0.53, 24.318], [7.013, 2.221, 19.246], [4.599, 7.536, 22.742], [3.354, 0.532, 24.327], [6.015, 2.282, 23.217], [9.756, 9.223, 17.409], [1.805, 9.432, 19.367], [1.763, 2.306, 19.451], [9.852, 4.034, 22.731], [8.455, 2.237, 20.696], [9.85, 0.533, 22.735], [4.65, 2.285, 24.694], [1.775, 9.03, 17.349], [4.6, 0.536, 22.739], [0.768, 5.782, 23.217], [1.408, 2.757, 17.326], [7.99, 2.047, 17.274], [8.408, 5.74, 20.772], [9.849, 7.533, 22.732], [1.88, 7.534, 22.937], [5.729, 3.929, 19.063], [9.898, 2.285, 24.691], [7.458, 9.283, 24.741], [7.457, 5.778, 24.746], [6.907, 9.217, 19.403], [6.015, 9.282, 23.219], [2.178, 8.157, 13.074], [6.683, 7.296, 14.871], [2.207, 2.282, 24.753], [9.511, 7.489, 20.568], [9.575, 0.439, 20.628], [3.212, 5.75, 20.897], [2.208, 9.283, 24.752], [0.46, 9.243, 21.005], [3.352, 7.532, 24.329], [7.13, 0.532, 22.926], [4.6, 4.04, 22.742], [1.88, 0.532, 22.939], [5.717, 9.324, 21.086], [0.767, 2.282, 23.221], [5.774, 2.288, 21.055], [6.896, 5.732, 19.323], [5.739, 5.711, 21.054], [9.899, 9.278, 24.692], [8.604, 7.529, 24.318], [9.533, 4.017, 20.647], [7.456, 2.28, 24.74], [4.386, 0.6, 20.599], [4.268, 7.562, 20.674], [0.766, 9.281, 23.22], [1.731, 5.865, 19.428], [7.13, 4.032, 22.927], [5.756, 0.549, 19.099], [8.464, 10.146, 15.117], [2.801, 7.566, 19.267], [7.126, 7.53, 22.934], [3.352, 4.032, 24.328], [9.899, 5.78, 24.689], [8.603, 4.029, 24.316], [0.448, 5.78, 21.038], [3.234, 9.398, 20.846], [4.65, 5.783, 24.703], [8.244, 0.327, 19.011], [2.207, 5.783, 24.748], [4.384, 4.051, 20.627], [0.298, 3.99, 19.054], [0.493, 2.367, 21.097], [4.652, 9.285, 24.698], [6.013, 5.78, 23.225], [8.678, 0.115, 16.839], [1.798, 1.388, 15.842], [8.408, 9.179, 20.842], [0.51, 7.745, 16.906], [9.713, 4.187, 16.101], [2.313, 5.616, 14.727], [3.39, 2.32, 15.813], [7.477, 7.399, 16.617], [8.986, 9.386, 12.886], [3.143, 4.39, 16.621], [9.737, 3.11, 17.421], [7.04, 9.196, 17.225], [0.288, 7.46, 18.994], [9.231, 6.923, 16.356], [10.254, 1.267, 16.554], [2.942, 4.146, 18.981], [1.549, 6.108, 17.285], [2.949, 0.65, 19.017], [6.578, 5.943, 17.264], [0.554, 8.32, 14.947], [8.326, 4.002, 18.832], [1.938, 6.245, 13.111], [8.093, 7.449, 18.898], [2.412, 10.204, 15.072], [5.628, 7.514, 19.224], [1.093, 2.006, 14.336]]}, "structure_after_r2SCAN": {"cell_angstrom": [10.5, 10.5, 30.0], "elements": "Si Si O O Si O Si O Si Si O O O O O O Si O O Si O O Si O O O O O Si O O O O Si O O Si Si O O Si O Si Si O O Si Si O O O O O O Si O O O O O O O Si O O Si O Si Si O O Si O O O Hf Hf O Hf Hf O Hf Hf O O O O O O Hf O O O O O O O O O Hf Hf O O O Hf Hf O O O Hf O O O O Hf O Hf O O Hf Hf O Hf Hf Hf Hf O O O O O Hf O Hf O O O O O Hf O O O Hf Ta Ta O Ta O O O Ta Pr Pr Ta O O O O O O O O O O Ta O O O O", "tags": "10101111000111100010000110110000000110011110001110101001110001100001000111221222111212212211122122212112111212222121112212112121112222112121112211111111111111111111111111", "positions_angstrom": [[10.038, 4.023, 11.709], [3.743, 7.962, 6.287], [9.676, 9.182, 10.755], [6.683, 7.696, 8.182], [8.187, 6.177, 11.209], [1.22, 7.775, 9.649], [5.743, 9.904, 12.174], [2.713, 5.606, 9.349], [7.82, 4.75, 7.34], [2.595, 2.684, 7.617], [5.491, 1.182, 6.454], [2.46, 1.956, 12.574], [5.759, 5.607, 12.917], [4.599, 0.371, 12.852], [5.5, 9.82, 10.566], [7.615, 5.301, 8.859], [2.109, 6.927, 8.597], [10.08, 1.79, 8.453], [6.679, 6.582, 10.644], [6.416, 6.373, 9.067], [4.412, 10.348, 8.416], [3.906, 3.559, 7.936], [4.159, 0.345, 6.879], [7.18, 10.538, 12.325], [5.614, 8.355, 12.738], [9.396, 4.462, 7.177], [4.73, 3.131, 12.737], [4.272, 1.589, 10.598], [6.806, 7.455, 6.571], [1.114, 6.364, 7.465], [6.284, 1.548, 8.95], [2.072, 2.208, 9.053], [2.573, 7.153, 5.435], [4.028, 4.717, 9.057], [5.128, 5.672, 8.404], [0.093, 3.628, 10.238], [10.087, 8.07, 9.723], [6.64, 1.864, 7.385], [7.368, 5.939, 6.315], [3.337, 5.42, 12.208], [0.882, 1.503, 12.681], [8.518, 4.639, 11.63], [1.466, 9.207, 13.98], [9.496, 8.738, 6.643], [3.752, 9.564, 5.987], [1.523, 3.654, 6.943], [4.005, 1.737, 12.197], [0.572, 2.143, 9.705], [4.775, 4.353, 10.477], [0.493, 5.216, 5.247], [7.99, 7.06, 12.624], [6.892, 3.44, 7.108], [0.407, 5.302, 12.314], [9.544, 8.254, 8.204], [1.056, 6.641, 5.873], [9.409, 6.689, 10.324], [0.683, 10.284, 13.002], [0.609, 1.2, 11.006], [3.296, 7.754, 7.852], [2.926, 1.389, 6.726], [8.011, 1.134, 6.987], [10.253, 2.769, 12.701], [4.75, 4.606, 12.078], [10.473, 7.84, 5.69], [5.292, 7.533, 5.955], [9.605, 1.288, 6.959], [10.063, 10.273, 6.577], [5.145, 0.596, 9.646], [0.107, 3.94, 6.239], [7.954, 8.522, 6.1], [10.096, 2.412, 5.851], [6.435, 7.065, 13.264], [2.775, 2.477, 20.792], [0.001, 0.748, 19.222], [1.393, 4.152, 22.848], [8.113, 0.651, 24.23], [6.553, 2.337, 19.162], [4.111, 7.657, 22.654], [2.866, 0.653, 24.239], [5.527, 2.403, 23.129], [9.041, 9.086, 16.989], [1.326, 9.542, 19.323], [1.287, 2.406, 19.415], [9.364, 4.155, 22.643], [7.977, 2.348, 20.629], [9.363, 0.654, 22.647], [4.162, 2.406, 24.606], [1.119, 9.532, 17.195], [4.112, 0.657, 22.651], [0.28, 5.903, 23.129], [0.877, 2.623, 17.319], [7.441, 2.112, 17.132], [7.963, 5.854, 20.652], [9.361, 7.654, 22.644], [1.392, 7.655, 22.849], [5.293, 4.063, 18.979], [9.41, 2.406, 24.603], [6.97, 9.404, 24.653], [6.97, 5.899, 24.658], [6.448, 9.348, 19.306], [5.527, 9.403, 23.131], [2.116, 8.038, 13.044], [6.747, 7.362, 14.82], [1.72, 2.403, 24.665], [9.083, 7.62, 20.474], [9.064, 0.548, 20.562], [2.751, 5.889, 20.751], [1.721, 9.404, 24.664], [-0.016, 9.328, 20.943], [2.865, 7.653, 24.241], [6.642, 0.653, 22.838], [4.112, 4.161, 22.654], [1.392, 0.653, 22.851], [5.241, 9.44, 20.988], [0.279, 2.403, 23.133], [5.302, 2.41, 20.955], [6.459, 5.85, 19.223], [5.267, 5.83, 20.968], [9.411, 9.399, 24.604], [8.116, 7.65, 24.23], [9.086, 4.127, 20.533], [6.969, 2.401, 24.652], [3.915, 0.709, 20.515], [3.83, 7.691, 20.574], [0.278, 9.402, 23.132], [1.319, 6.013, 19.282], [6.642, 4.153, 22.839], [5.299, 0.654, 19.024], [7.915, 10.404, 14.906], [2.393, 7.735, 19.113], [6.639, 7.651, 22.846], [2.865, 4.153, 24.24], [9.411, 5.9, 24.6], [8.115, 4.15, 24.228], [0.001, 5.928, 20.889], [2.755, 9.505, 20.796], [4.162, 5.904, 24.615], [7.804, 0.432, 18.922], [1.719, 5.904, 24.66], [3.929, 4.17, 20.526], [-0.151, 4.086, 18.929], [0.016, 2.526, 21.028], [4.164, 9.406, 24.61], [5.525, 5.901, 23.137], [8.027, 0.238, 16.64], [1.449, 0.913, 16.084], [7.93, 9.28, 20.776], [0.108, 7.852, 16.753], [9.371, 4.069, 15.955], [2.128, 5.508, 14.688], [2.992, 1.882, 16.25], [7.366, 7.551, 16.633], [8.934, 9.416, 12.87], [2.483, 4.111, 16.509], [9.303, 3.07, 17.334], [6.548, 9.298, 17.136], [-0.101, 7.715, 18.856], [9.078, 6.768, 16.343], [9.728, 1.16, 16.6], [2.473, 4.239, 18.88], [1.199, 6.29, 17.168], [2.481, 0.747, 18.97], [6.38, 6.108, 17.205], [0.309, 8.347, 14.816], [7.888, 4.036, 18.739], [1.892, 6.145, 13.049], [7.726, 7.596, 18.821], [2.365, 10.003, 15.01], [5.225, 7.616, 19.149], [0.868, 1.624, 14.508]]}, "notes_on_the_results": {"known_limit": "Where our DFT code holds a lanthanide's 4f shell in the core, it uses pslibrary's PAW files with an added f projector. That projector was set by agreement with VASP, so a repeat in VASP isn't wholly independent. "}, "run_times": ["melt and quench of 2 cells with the learned potential PET-MAD, 64 runs (170 atoms): 3,091 to 5,997 s each on 4 vCPUs (AMD EPYC, Intel Xeon).", "r²SCAN relaxation in our DFT code, 128 runs (170 atoms): 136 to 836 s each on 16 vCPUs (AMD EPYC, Intel Xeon).", "HSE06 single point in our DFT code, 4 runs (170 atoms): 491 to 578 s each on 16 vCPUs (AMD EPYC)."]}